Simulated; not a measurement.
{"formula": "NbNiRhIn", "space_group": "F-43m", "property": "relaxed structure and formation energy", "method": {"name": "r²SCAN", "program": "dft", "known_error": "On magnetic metals in our tests, it missed measured formation enthalpies by 0.08 eV per atom and volumes by 2% on average. Its competing phases and elements may have used any of our builds. Put on one zero, their energies agreed within 0.13 meV per atom in nine of ten, but about one magnetic run in fifty ended in another state."}, "notes": ["A learned potential took the relaxation's first steps, and DFT finished it. No distortion of lower symmetry was looked for, except any that an order of spins or orbitals brings, so the crystal may be unstable against one.", "The hull is built from a list of measured and predicted phases of these elements, in the same method. Most of those were relaxed by a learned potential and then loosely by DFT, which in a few left the potential's cell as it was.", "In our tests the cohesive energies of 22 transition metals missed by 0.4 eV per atom on average, and a compound carries its elements' errors in proportion.", "The states at the Fermi level are averaged over about 0.1 eV.", "Our list of phases has no other structure of this formula, so none was compared.", "r²SCAN can give a metal moments that are too large, or that the real one lacks, and can choose the wrong order."], "caution": "Some of these results are doubtful; see the notes after them.", "structure": {"cell": {"a": 6.282}, "sites": [["Nb", "4a", 0, 0, 0], ["Ni", "4c", 0.25, 0.25, 0.25], ["Rh", "4d", 0.75, 0.75, 0.75], ["In", "4b", 0.5, 0.5, 0.5]], "relaxed_in": "r²SCAN", "before_relaxation": {"source": "a calculated one from the Open Quantum Materials Database", "space_group": "F-43m", "cell": {"a": 6.328}, "sites": [["Nb", "4a", 0, 0, 0], ["Ni", "4c", 0.25, 0.25, 0.25], ["Rh", "4d", 0.75, 0.75, 0.75], ["In", "4b", 0.5, 0.5, 0.5]]}}, "values": {"formation_energy_eV_per_atom": -0.302, "energy_above_hull_meV_per_atom": 96, "cohesive_energy_eV_per_atom": 5.03, "band_gap_eV": 0.0, "states_at_fermi_level_per_eV_per_atom": 0.78, "unenhanced_sommerfeld_coefficient_mJ_per_K2_per_mol_of_atoms": 1.83, "density_g_per_cm3": 9.89, "volume_Å3_per_atom": 15.5, "magnetic_order": "ferromagnetic", "kind_of_order_is_decided_in_this_method": true, "net_moment_μB_per_formula_unit": 0.98, "dimensions_of_bonding": 3, "is_polar": false, "nearest_neighbours_Å": {"Nb–Ni": 2.72, "Nb–Rh": 2.72, "Ni–In": 2.72}, "neighbours": {"Nb": "4 Ni at 2.72 Å, 4 Rh at 2.72 Å and 6 In at 3.14 Å", "Ni": "4 Nb at 2.72 Å, 4 In at 2.72 Å and 6 Rh at 3.14 Å", "Rh": "4 Nb at 2.72 Å, 4 In at 2.72 Å and 6 Ni at 3.14 Å", "In": "4 Ni at 2.72 Å, 4 Rh at 2.72 Å and 6 Nb at 3.14 Å"}, "lowest_mixture_of_other_formulas": [{"formula": "NbRh4In3", "space_group": "I4/mmm", "share_of_atoms": 0.429, "formation_energy_eV_per_atom": -0.533, "structure_is_from": "Alexandria"}, {"formula": "Nb2Ni2In", "space_group": "P4_2/mnm", "share_of_atoms": 0.357, "formation_energy_eV_per_atom": -0.256, "structure_is_by_analogy": true}, {"formula": "NbNi3", "space_group": "Pmmn", "share_of_atoms": 0.143, "formation_energy_eV_per_atom": -0.281, "structure_is_from": "the Materials Project"}, {"formula": "Rh2NbIn", "space_group": "I4/mmm", "share_of_atoms": 0.071, "formation_energy_eV_per_atom": -0.525, "structure_is_from": "OQMD"}], "energy_above_that_mixture_meV_per_atom": 96}, "notes_on_the_results": {"notes": ["In a separate calculation of its elastic constants at 0 K, a strain lowered the structure's energy, so it came out mechanically unstable. These values are for it undistorted.", "The formation energy is relative to bcc Nb, ferromagnetic fcc Ni, fcc Rh and tetragonal In."]}, "run_times": {"relaxation_and_ground_state": ["The learned potential PET-OMat, first guess at the structure, which DFT may not use (4 atoms): 7 s on 4 vCPUs (Intel Xeon).", "r²SCAN single point, 9 runs: from 4 s (4 atoms, 8×8×8 k-mesh, light settings) to 42 s (16 atoms, 128 k-points, spin-polarised, light settings) on 4 vCPUs (AMD EPYC), summing to 2.4 min.", "r²SCAN relaxation, 2 runs (4 atoms): 13 s (9×9×9 k-mesh, spin-polarised, 4 steps) and 18 s (15×15×15 k-mesh, 5 steps) on 4 vCPUs (AMD EPYC).", "r²SCAN relaxation (4 atoms, 15×15×15 k-mesh, spin-polarised, 4 steps): 12 s on 16 vCPUs (AMD EPYC).", "r²SCAN single point with band energies (4 atoms, 15×15×15 k-mesh, bands at 132 k-points, spin-polarised): 18 s on 4 vCPUs (AMD EPYC).", "Together these used 17 vCPU-minutes."]}}